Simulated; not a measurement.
{"formula": "LaPt4Bi12", "space_group": "Im-3", "property": "Bader charges", "method": {"name": "r²SCAN+rVV10, with Bader's analysis of the density", "program": "our DFT code", "known_error": "In our tests on over 100 crystals, our DFT code's and VASP's mean charges of an element differed by 0.01 e in the median, and by about 0.3 e at most, in perchlorates, where our DFT code's match a calculation with all the electrons."}, "notes": ["A Bader charge is not an oxidation state: in a salt it's usually smaller, and in an alloy it also counts how the atoms share the space.", "Our own script averages the atoms' charges, and gives any maximum of the density on a bond between two like atoms of a non-metal or metalloid to those atoms.", "Electrons between the atoms, as in an electride, count as an atom's unless the density has a maximum there.", "The values leave out spin–orbit coupling."], "values": {"mean_charges_e": {"La": 1.45, "Pt": -0.89, "Bi": 0.18}, "mean_basin_volumes_Å3": {"La": 26.9, "Pt": 24.2, "Bi": 30.4}}, "structure": {"cell": {"a": 9.92}, "sites": [["La", "2a", 0, 0, 0], ["Pt", "8c", 0.25, 0.25, 0.25], ["Bi", "24g", 0, 0.1574, 0.3354]], "relaxed_in": "r²SCAN+rVV10", "starting_structure": "a calculated one from the Alexandria database"}, "ground_state": {"method": "r²SCAN+rVV10", "program": "our DFT code", "energy_above_hull_meV_per_atom": 81, "magnetic_order": "none"}, "run_times": {"this_property": ["Our DFT code, r²SCAN+rVV10 single point with Bader charges (17 atoms, 6×6×6 k-mesh): 30 s on 16 vCPUs (Intel Xeon)."]}}